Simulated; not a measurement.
{"formula": "Ag5Mg3F12", "space_group": "P-62m", "property": "magnetocrystalline anisotropy and orbital moments", "method": {"name": "r²SCAN with spin–orbit coupling, by second variation with a local stand-in for r²SCAN's exchange–correlation kernel in the spins' response", "program": "dft", "known_error": "On 20 ferromagnetic metals in our tests, given their measured structures and orders, it had the measured easy direction for 15 and the anisotropy constant within a factor of two for 10, but another order can reverse its sign."}, "notes": ["These values belong to the calculated collinear order, which may well not be the real one, and another order would have others.", "The finest k-mesh has 1,536 points, with 144 empty bands and a smearing of 0.1 eV.", "An element's sites are numbered as they come in the structure.", "The remaining notes are on the crystal's structure and ground state.", "Without a U, r²SCAN can turn an insulating oxide or halide with moments into a metal.", "r²SCAN can give a metal moments that are too large, or that the real one lacks, and can choose the wrong order."], "caution": "The crystal's structure or ground state is in some doubt; see the notes after the results.", "values": {"anisotropy_constant_MJ_per_m3": null}, "structure": {"cell": {"a": 9.786, "c": 3.083}, "sites": [["Ag", "2c", "1/3", "2/3", 0], ["Ag", "3f", 0.2782, 0, 0], ["Mg", "3g", 0.6592, 0, 0.5], ["F", "3f", 0.5319, 0, 0], ["F", "3f", 0.7946, 0, 0], ["F", "6k", 0.213, 0.4459, 0.5]], "relaxed_in": "r²SCAN", "starting_structure": "a calculated one from the Alexandria database"}, "ground_state": {"method": "r²SCAN", "program": "dft", "energy_above_hull_meV_per_atom": 33, "magnetic_order": "ferromagnetic", "kind_of_order_is_decided_in_this_method": false}, "notes_on_the_results": {"notes": ["None of the figures below is given as a value, since it is an oxide or a halide that comes out as a metal, which is often false and then spoils the anisotropy.", "Spin–orbit coupling is added to the collinear state by second variation. In r²SCAN the spin moments within atomic spheres are Ag1 0.12, Ag2 0.10, F3 0.03 μB.", "The easy axis comes out as c. Spins at right angles to it, along a, cost 0.266 meV per magnetic atom more, so K = 0.83 MJ/m³, to within about 0.10 from the k-points and their smearing.", "Orbital moments within atomic spheres, in second variation, with the spins along c and then along a, and positive where parallel to the atom's spin: Ag1 0.052 and 0.063; Ag2 0.063 and 0.055; F3 −0.002 and −0.003 μB.", "The remaining notes are on the crystal's structure and ground state.", "The magnetic order is undecided, since the lowest states are too close to rank with confidence."]}, "run_times": {"this_property": ["r²SCAN single point with force-theorem magnetic anisotropy, 2 runs (20 atoms, 192 k-points, spin-polarised): 1.8 min and 3.9 min (1,536-point k-mesh for the non-self-consistent bands) on 16 vCPUs (AMD EPYC).", "pymatgen, Ewald sums of magnetic dipoles: 1 s on 4 vCPUs (Intel Xeon).", "Together these used 92 vCPU-minutes."]}}